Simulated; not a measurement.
{"title": "Selective deposition: binding and first reactions of PhCOOH [benzoic acid] on amorphous SiO₂ with 4.1 OH per nm²", "notation": "A star marks what is bound to the surface.", "series": [{"series": "Selective deposition: PhCOOH [benzoic acid] on each surface", "what_changes": "the surface"}, {"series": "Selective deposition: each inhibitor on amorphous SiO₂ with 4.1 OH per nm²", "what_changes": "the inhibitor"}], "method": {"slab": "The slab was cut from a glass that the learned potential PET-MAD-S 1.6 quenched from the melt, and that r²SCAN+rVV10 relaxed to zero stress. Its lower part is held, and the cut bonds there are capped with H or OH. That potential chose which silanols to condense, and annealed the top, and r²SCAN+rVV10 then chose among several forms. For this record DFT relaxed all but the 34 held atoms of the slab's 101 (Si₂₉H₁₂O₆₀), in a periodic cell of 12.05 by 12.04 Å at 91° (1.45 nm²) that is 32.5 Å high.", "dft": "Plane-wave PAW DFT, with a cutoff of 540 eV (around which the plane waves fade out), the Γ point alone, Gaussian smearing of 0.01 eV and a dipole correction. Each gas is one molecule in a box, at the same cutoff. Structures were converged on r²SCAN+rVV10's own forces, to 0.03 eV/Å unless a doubt says otherwise, by our optimiser, in which a learned potential only chooses the next point. Each energy is then a single point with a search for lower electronic states, magnetic ones included. The values in HSE06-D3(BJ), optB88-vdW, rev-vdW-DF2 and ωB97M-V are such single points on r²SCAN+rVV10's structures, and not those methods' own minima or saddles.", "search_for_poses": "Poses of the whole molecule were proposed by the learned potential PET-MAD-S 1.6.0 and another learned potential, from 240 starts and by brief heating. DFT relaxed 6 of the lowest. The bound state is the lowest that stayed whole, of those and of the reactions' own starts, and a lower one may exist.", "search_for_reactions": "The sorts of reaction were chosen by rule, from the molecule's groups and the face's sites. Each was searched with the potential PET-MAD (PET-MAD-S 1.6, learned from r²SCAN without spin), with D3(BJ) added, from many docked starts at a few sites of each kind and from the lowest poses, by climbing from half-made bonds and by driving them. A second search with a learned potential proposed further paths. DFT followed the likeliest paths of the likeliest sorts, going by their tops and by how firmly their products are held. A product is its own path's, and a lower one may lie at another site. A saddle has a negative curvature in DFT, and was followed down on both sides. No barrier was searched for between the gas, the bound state and a path's own start. A lower path, or another reaction altogether, may exist.", "warnings": "The optimiser's points go through the program's interface for dynamics, which can warn of a trajectory's energy whenever the search jumps to an unrelated structure. A real change of electronic state at a given structure shows against its single point, and is then listed as a doubt.", "states": "All of these are r²SCAN+rVV10's, unless a key names another method. An atom's number is its place in the cell, and a bonded neighbour is any atom within about 1.3 times the sum of the covalent radii, which at a saddle can be a mere contact. Energies count from the surface before the step, with any arriving gas far away. An imaginary wavenumber is from DFT's curvature along a direction that the optimiser's model gave, so its size is a lower limit. A slab's gap and edges are those of the whole thin slab at its k-points, surface states and underside included, so they aren't the material's own. Where a molecule has no bound empty level, its LUMO is a state of its box. The dipole is the whole cell's, and is positive where its positive end is on top. Positions are those of the molecule and the atoms that hold it, with the vacuum along +z."}, "known_errors": ["This method's transition states missed our check against measurements: r²SCAN+rVV10 put 18 of 19, mostly of small molecules on silicon and metals, lower against the gas than experiments do, and was off by 0.38 eV on average (76% of their mean size, or 3.7 decades in a rate at 250 °C), and rev-vdW-DF2 by 0.30 eV (59%). A second check judged r²SCAN+rVV10's mean errors by pass marks that we fixed beforehand. Its measurements are mostly of small molecules, and its desorptions mostly of weakly bound ones, near 200 K. The 55 free-energy barriers to desorption from metals were 22% off, mostly too high, which passes, but is no better than guessing one value for all (rev-vdW-DF2 was 30% off, mostly too low, and misses). Without Au and Ag r²SCAN+rVV10's error is 32%, which would miss. The 31 on bare oxides and graphite were 18% off, which passes (rev-vdW-DF2 was 29% off, and misses). The 20 prefactors of desorption were 1.5 decades off, mostly too high, which only just passes, but is no better than guessing one value for all. The 16 free-energy barriers to a first reaction on metals were 26% off, mostly too low, which misses (rev-vdW-DF2 was 26% off, mostly too low, and misses). The 14 free-energy barriers to a layer's decomposition on metals were 51% off, mostly too high, which misses, and is no better than guessing one value for all (rev-vdW-DF2 was 50% off, and misses). The worst was four times too high, in a perfect layer that left its fragments no free site, and 3 more layers gave no value. The 10 chances that a precursor reacts at a collision were 4.2 decades off, too high in 8, which misses, and is no better than guessing one value for all (rev-vdW-DF2 was 4.0 decades off, too high in 8, and misses). About half of those references are our estimates from the dose that saturates a face, whereas the calculation is for its best site. The 12 chances that H₂ or CH₄ reacts at a collision with a metal were 1.6 decades off, too high in 12, which passes (rev-vdW-DF2 was 1.0 decades off, too high in 10, and passes). The 43 full layers' densities were 27% off, which misses. On metals the outcome was right for 42 of 43 molecules that react on heating, and 18 of 27 that leave whole, which misses. Another 5 of its slowest cases hadn't ended. No rate was checked for a precursor of Mo, Ru or Hf, on a native oxide, or for any precursor on a layer.", "In r²SCAN+rVV10, 39 bound states moved by 0.02 eV on average (1% of the binding), and by 0.2 eV at most. The tops of 34 fastest reactions moved by 0.11 eV (11% of the barrier): four were lower by 0.1 to 0.5 eV, and three were higher, the worst by 0.8 and 1.2 eV. Once a slower reaction's top fell by 0.5 eV, which made it the fastest. Both searches share their potentials and their rules for sites, so they can miss the same path.", "Outside the rates, energies are electronic ones, extrapolated to no smearing, with no zero-point, thermal or entropy terms and no spin–orbit coupling. They hold for this slab and coverage, and the slab's size wasn't varied for this case.", "The face is one ideal slab, without steps, defects or impurities other than any that its description names, and it carries one such molecule in each cell.", "These are calculated steps on ideal slabs, and no forecast of whether or where a film grows, even where the methods agree. A rule that we built on such steps called 22 of 50 published cases of selective deposition rightly (44%), where always saying “no selectivity” gets 25.", "The SiO₂ slab isn't in its lowest form. The values here count from the slab as it was prepared, unless they say otherwise."], "doubts": ["This is one patch of 1.5 nm² of one glass, whose sites differ from each other and from other patches'. It has strained small rings, and hollows about 5 Å deep."], "binding": {"value": {"quantity": "adsorption energy, which is negative where it binds. With its sign turned it's the barrier to desorption, if none lies in the way of adsorption", "eV": {"r²SCAN+rVV10": -1.45, "HSE06-D3(BJ)": -1.53, "optB88-vdW": -1.63, "rev-vdW-DF2": -1.35, "ωB97M-V": -1.42}, "agreement": "The slab's 5 methods with dispersion agree on the sign, and span 0.28 eV, or 19% of r²SCAN+rVV10's value."}, "relaxed_poses_above_the_lowest_in_r²SCAN+rVV10_eV": "0.00, 0.00, 0.14, 0.20, 0.38, 0.39. These are the relaxations' own energies, before any search for a lower magnetic state.", "held_by": "2 hydrogen bonds between its O and the face's H and 1 hydrogen bond between its H and the face's O", "shortest_distances_Å": {"its O to the face's H": 1.66, "its H to the face's O": 1.86}, "states": {"the surface alone": {"bonded_neighbours_Å": {"H93": "O92 0.96", "H101": "O100 0.96"}, "bader_charges_e": {"H93": 0.61, "H101": 0.62}, "gap_eV": {"r²SCAN+rVV10": 6.22, "HSE06-D3(BJ)": 7.34}, "band_edges_from_the_vacuum_eV": {"r²SCAN+rVV10": {"highest_filled": -8.15, "lowest_empty": -1.93}, "HSE06-D3(BJ)": {"highest_filled": -9.09, "lowest_empty": -1.75}}, "dipole_e_Å": -0.49}, "the free molecule": {"bonded_neighbours_Å": {"O102": "C103 1.21"}, "bader_charges_e": {"O102": -1.22}, "homo_lumo_gap_eV": {"r²SCAN+rVV10": 4.55, "HSE06-D3(BJ)": 5.33}}, "the bound molecule": {"bonded_neighbours_Å": {"H93": "O92 0.98", "H101": "O100 0.99", "O102": "C103 1.24"}, "bader_charges_e": {"H93": 0.64, "H101": 0.67, "O102": -1.25, "sum over the atoms from the gas": 0.05}, "gap_eV": {"r²SCAN+rVV10": 4.16, "HSE06-D3(BJ)": 4.94}, "dipole_e_Å": -0.61}}, "vibrations": {"method": "r²SCAN+rVV10, harmonic, with imaginary wavenumbers written as negative", "moving_atoms": "C7H8O3", "zero_point_energy_less_the_reactants_eV": 0.08, "wavenumbers_per_cm": [3470, 3380, 3194, 3187, 3184, 3169, 3162, 3157, 1664, 1634, 1612, 1522, 1488, 1447, 1382, 1347, 1300, 1201, 1199, 1152, 1113, 1074, 1047, 1041, 1030, 1020, 1004, 972, 869, 836, 813, 809, 760, 750, 725, 705, 698, 669, 628, 531, 431, 411, 408, 296, 256, 234, 186, 136, 103, 88, 75, 66, 53, 35]}, "positions_Å": "O92 11.11 12.82 15.75; H93 11.20 13.71 16.16; O100 10.85 17.41 15.92; H101 11.47 16.65 16.06; O102 12.21 15.19 16.32; C103 13.36 14.96 15.90; O104 13.71 13.76 15.47; C105 14.40 15.99 15.85; C106 14.20 17.17 16.58; C107 15.15 18.17 16.52; C108 16.28 18.02 15.73; C109 16.48 16.85 15.01; C110 15.55 15.82 15.08; H111 12.92 13.18 15.51; H112 13.32 17.28 17.20; H113 15.01 19.08 17.09; H114 17.02 18.81 15.68; H115 17.36 16.73 14.39; H116 15.69 14.90 14.52"}, "reactions": [{"sort": "condensation of its O–H with the face's O–H group", "equation": "OH* + PhCOOH → C₇H₅O₂* + H₂O", "reacting_bonds": {"where_the_path's_search_began": "in place of an OH bonded to one Si, with the acid's other O binding", "bonds_to_form": ["H111–O92", "Si71–O102"], "bonds_to_break": ["O104–H111", "Si71–O92"]}, "outcome": "Two saddles were found on the path. The product has a lower form, which DFT relaxed from another start, and the way to it wasn't calculated.", "doubts": ["Some of these results are doubtful; see the notes after them."], "values": [{"quantity": "barrier, from the bound molecule to the highest saddle", "eV": {"r²SCAN+rVV10": 1.14, "HSE06-D3(BJ)": 1.2, "optB88-vdW": 1.2, "rev-vdW-DF2": 1.13, "ωB97M-V": 1.17}, "agreement": "The slab's 5 methods with dispersion span 0.07 eV, or 6% of r²SCAN+rVV10's value."}, {"quantity": "energy of the highest saddle, from the reactants apart", "eV": {"r²SCAN+rVV10": -0.32, "HSE06-D3(BJ)": -0.33, "optB88-vdW": -0.43, "rev-vdW-DF2": -0.22, "ωB97M-V": -0.25}, "agreement": "The slab's 5 methods with dispersion agree on the sign, and span 0.21 eV, or 66% of r²SCAN+rVV10's value."}, {"quantity": "reaction energy with all the products on the surface, from the reactants apart", "eV": {"r²SCAN+rVV10": -0.87, "HSE06-D3(BJ)": -0.93, "optB88-vdW": -1.03, "rev-vdW-DF2": -0.76, "ωB97M-V": -0.89}, "agreement": "The slab's 5 methods with dispersion agree on the sign, and span 0.27 eV, or 31% of r²SCAN+rVV10's value."}, {"quantity": "reaction energy with the by-product in the gas, from the reactants apart", "eV": {"r²SCAN+rVV10": -0.18, "HSE06-D3(BJ)": -0.27, "optB88-vdW": -0.35, "rev-vdW-DF2": -0.12, "ωB97M-V": -0.26}, "agreement": "The slab's 5 methods with dispersion agree on the sign, and span 0.23 eV, or 128% of r²SCAN+rVV10's value."}, {"quantity": "the same, with the product in its settled form", "eV": {"r²SCAN+rVV10": -0.4, "HSE06-D3(BJ)": -0.49, "optB88-vdW": -0.54, "rev-vdW-DF2": -0.37, "ωB97M-V": -0.41}, "agreement": "The slab's 5 methods with dispersion agree on the sign, and span 0.17 eV, or 43% of r²SCAN+rVV10's value."}, {"quantity": "desorption energy of the by-product, which includes the surface's relaxation afterwards, with no barrier searched for", "eV": {"r²SCAN+rVV10": 0.69, "HSE06-D3(BJ)": 0.66, "optB88-vdW": 0.68, "rev-vdW-DF2": 0.64, "ωB97M-V": 0.63}, "agreement": "The slab's 5 methods with dispersion agree on the sign, and span 0.06 eV, or 9% of r²SCAN+rVV10's value."}], "notes": ["Where two minima follow each other on the path, the saddle between them wasn't located. They can differ in conformation or in bonding."], "states": [{"state": "the path's start", "is": "a minimum", "energy_eV": -1.45, "lengths_Å": {"H111–O92": 1.84, "Si71–O102": 3.72, "O104–H111": 0.98, "Si71–O92": 1.62}, "bonded_neighbours_Å": {"Si71": "O78 1.61, O65 1.62, O92 1.62, O66 1.64", "O92": "H93 0.98, Si71 1.62", "O102": "C103 1.24", "O104": "H111 0.98, C103 1.32", "H111": "O104 0.98"}, "bader_charges_e": {"Si71": 3.35, "O92": -1.47, "O102": -1.25, "O104": -1.19, "H111": 0.63, "sum over the atoms from the gas": 0.05}, "gap_eV": {"r²SCAN+rVV10": 4.16, "HSE06-D3(BJ)": 4.94}, "dipole_e_Å": -0.63}, {"state": "intermediate 1", "is": "a minimum", "energy_eV": -1.26, "lengths_Å": {"H111–O92": 1.87, "Si71–O102": 3.7, "O104–H111": 0.98, "Si71–O92": 1.62}}, {"state": "saddle 1", "is": "a saddle", "energy_eV": -0.32, "lengths_Å": {"H111–O92": 1.41, "Si71–O102": 1.86, "O104–H111": 1.06, "Si71–O92": 1.74}, "angles_deg": {"O104–H111–O92": 153, "Si71–O92–H111": 114, "O92–Si71–O102": 83}, "imaginary_wavenumber_per_cm": 36, "bonded_neighbours_Å": {"Si71": "O66 1.67, O78 1.67, O65 1.67, O92 1.74, O102 1.86", "O92": "H93 0.96, Si71 1.74", "O102": "C103 1.27, Si71 1.86", "O104": "H111 1.06, C103 1.29", "H111": "O104 1.06"}, "bader_charges_e": {"Si71": 3.36, "O92": -1.39, "O102": -1.35, "O104": -1.21, "H111": 0.67}, "gap_eV": {"r²SCAN+rVV10": 4.02, "HSE06-D3(BJ)": 4.78}, "dipole_e_Å": -0.11}, {"state": "intermediate 2", "is": "a minimum", "energy_eV": -0.64, "lengths_Å": {"H111–O92": 1.0, "Si71–O102": 1.7, "O104–H111": 1.66, "Si71–O92": 1.97}}, {"state": "saddle 2", "is": "a saddle", "energy_eV": -0.57, "lengths_Å": {"H111–O92": 0.97, "Si71–O102": 1.64, "O104–H111": 2.05, "Si71–O92": 2.59}, "angles_deg": {"O104–H111–O92": 135, "Si71–O92–H111": 98, "O92–Si71–O102": 76}, "imaginary_wavenumber_per_cm": 51, "bonded_neighbours_Å": {"Si71": "O78 1.60, O65 1.63, O102 1.64, O66 1.64", "O92": "H93 0.96, H111 0.97", "O102": "C103 1.35, Si71 1.64", "O104": "C103 1.21", "H111": "O92 0.97"}, "bader_charges_e": {"Si71": 3.36, "O92": -1.19, "O102": -1.43, "O104": -1.22, "H111": 0.61}, "gap_eV": {"r²SCAN+rVV10": 4.34, "HSE06-D3(BJ)": 5.12}, "dipole_e_Å": -0.6}, {"state": "intermediate 3", "is": "a minimum", "energy_eV": -0.91, "lengths_Å": {"H111–O92": 0.98, "Si71–O102": 1.64, "O104–H111": 1.88, "Si71–O92": 3.49}}, {"state": "the path's end", "is": "a minimum", "energy_eV": -0.87, "lengths_Å": {"H111–O92": 0.98, "Si71–O102": 1.64, "O104–H111": 1.84, "Si71–O92": 3.22}, "bonded_neighbours_Å": {"Si71": "O78 1.60, O65 1.61, O66 1.63, O102 1.64", "O92": "H93 0.96, H111 0.98", "O102": "C103 1.35, Si71 1.64", "O104": "C103 1.22", "H111": "O92 0.98"}, "bader_charges_e": {"Si71": 3.36, "O92": -1.21, "O102": -1.43, "O104": -1.22, "H111": 0.64}, "gap_eV": {"r²SCAN+rVV10": 4.21, "HSE06-D3(BJ)": 4.99}, "dipole_e_Å": -0.21}, {"state": "the surface after the step", "is": "a minimum", "lengths_Å": {"Si71–O102": 1.63}, "bonded_neighbours_Å": {"Si71": "O78 1.60, O65 1.61, O102 1.63, O66 1.64", "O102": "C103 1.37, Si71 1.63", "O104": "C103 1.20"}, "bader_charges_e": {"Si71": 3.36, "O102": -1.42, "O104": -1.21}, "gap_eV": {"r²SCAN+rVV10": 4.33, "HSE06-D3(BJ)": 5.13}, "band_edges_from_the_vacuum_eV": {"r²SCAN+rVV10": {"highest_filled": -7.18, "lowest_empty": -2.85}, "HSE06-D3(BJ)": {"highest_filled": -7.6, "lowest_empty": -2.47}}, "dipole_e_Å": -0.56}, {"state": "the leaving gas", "is": "a molecule of H₂O", "lengths_Å": {"H111–O92": 0.96}, "bonded_neighbours_Å": {"O92": "H93 0.96, H111 0.96", "H111": "O92 0.96"}, "bader_charges_e": {"O92": -1.13, "H111": 0.57}, "homo_lumo_gap_eV": {"r²SCAN+rVV10": 7.22, "HSE06-D3(BJ)": 7.97}}, {"state": "the settled product", "bonded_neighbours_Å": {"Si71": "O78 1.60, O65 1.60, O66 1.64, O102 1.66", "O102": "C103 1.35, Si71 1.66", "O104": "C103 1.22"}, "bader_charges_e": {"Si71": 3.35, "O102": -1.41, "O104": -1.24}, "gap_eV": {"r²SCAN+rVV10": 4.1, "HSE06-D3(BJ)": 4.88}, "dipole_e_Å": -0.57}], "positions_Å": {"saddle 1": "O65 10.59 1.72 13.44; O66 10.63 -0.88 13.89; Si71 10.36 0.58 14.64; O78 8.74 0.95 14.77; O92 10.33 -0.02 16.27; H93 9.46 -0.28 16.58; O102 12.06 1.15 15.14; C103 12.86 0.89 16.09; O104 12.62 -0.02 16.97; C105 14.08 1.68 16.19; C106 15.10 1.33 17.08; C107 16.22 2.14 17.19; C108 16.31 3.31 16.44; C109 15.30 3.66 15.54; C110 14.19 2.84 15.41; H111 11.61 -0.26 16.82; H112 15.01 0.42 17.66; H113 17.03 1.87 17.85; H114 17.18 3.94 16.54; H115 15.38 4.56 14.95; H116 13.40 3.08 14.71", "the surface after the step": "O65 10.69 1.85 13.39; O66 10.51 -0.79 13.86; Si71 10.27 0.71 14.46; O78 8.76 1.02 14.88; O102 11.23 0.96 15.75; C103 12.45 0.38 15.99; O104 12.58 -0.81 16.09; C105 13.55 1.36 16.11; C106 14.77 0.93 16.63; C107 15.84 1.82 16.72; C108 15.69 3.13 16.27; C109 14.48 3.55 15.73; C110 13.40 2.68 15.66; H112 14.87 -0.10 16.96; H113 16.79 1.49 17.11; H114 16.53 3.81 16.32; H115 14.39 4.56 15.35; H116 12.46 2.99 15.22"}, "notes_on_the_results": {"doubts": ["Its top has no imaginary vibration among the atoms that were moved, so it's very flat, or needs more of the face to move."]}}, {"sort": "scission of its O–H bond", "equation": "PhCOOH → C₇H₅O₂* + H*, by O–H scission, opening one of the face's Si–O bonds", "reacting_bonds": {"where_the_path's_search_began": "with the molecule's H brought to an O atom bonded to two Si, and its O to a Si atom bonded to four O, across the bond between those", "bonds_to_form": ["H111–O65", "O102–Si71"], "bonds_to_break": ["O104–H111", "O65–Si71"]}, "outcome": "One saddle was found on the path.", "values": [{"quantity": "barrier, from the bound molecule to the highest saddle", "eV": {"r²SCAN+rVV10": 1.23, "HSE06-D3(BJ)": 1.34, "optB88-vdW": 1.27, "rev-vdW-DF2": 1.21, "ωB97M-V": 1.27}, "agreement": "The slab's 5 methods with dispersion span 0.13 eV, or 11% of r²SCAN+rVV10's value."}, {"quantity": "energy of the highest saddle, from the reactants apart", "eV": {"r²SCAN+rVV10": -0.22, "HSE06-D3(BJ)": -0.19, "optB88-vdW": -0.36, "rev-vdW-DF2": -0.15, "ωB97M-V": -0.15}, "agreement": "The slab's 5 methods with dispersion agree on the sign, and span 0.21 eV, or 95% of r²SCAN+rVV10's value."}, {"quantity": "reaction energy with all the products on the surface, from the reactants apart", "eV": {"r²SCAN+rVV10": -0.59, "HSE06-D3(BJ)": -0.62, "optB88-vdW": -0.74, "rev-vdW-DF2": -0.5, "ωB97M-V": -0.54}, "agreement": "The slab's 5 methods with dispersion agree on the sign, and span 0.24 eV, or 41% of r²SCAN+rVV10's value."}], "states": [{"state": "the saddle", "is": "a saddle", "energy_eV": -0.22, "lengths_Å": {"H111–O65": 1.52, "O102–Si71": 1.98, "O104–H111": 1.02, "O65–Si71": 1.74}, "angles_deg": {"O104–H111–O65": 156, "Si71–O65–H111": 105, "O65–Si71–O102": 83}, "imaginary_wavenumber_per_cm": 74, "bonded_neighbours_Å": {"O65": "Si47 1.63, Si71 1.74", "Si71": "O66 1.64, O78 1.66, O92 1.67, O65 1.74, O102 1.98", "O102": "C103 1.25, Si71 1.98", "O104": "H111 1.02, C103 1.32", "H111": "O104 1.02"}, "bader_charges_e": {"O65": -1.64, "Si71": 3.35, "O102": -1.32, "O104": -1.23, "H111": 0.65, "sum over the atoms from the gas": -0.02}, "gap_eV": {"r²SCAN+rVV10": 3.87, "HSE06-D3(BJ)": 4.64}, "dipole_e_Å": -0.18}, {"state": "the path's end", "is": "a minimum", "energy_eV": -0.59, "lengths_Å": {"H111–O65": 0.98, "O102–Si71": 1.67, "O104–H111": 1.7, "O65–Si71": 2.64}, "bonded_neighbours_Å": {"O65": "H111 0.98, Si47 1.61", "Si71": "O78 1.60, O66 1.62, O92 1.65, O102 1.67", "O102": "C103 1.33, Si71 1.67", "O104": "C103 1.23", "H111": "O65 0.98"}, "bader_charges_e": {"O65": -1.49, "Si71": 3.35, "O102": -1.43, "O104": -1.26, "H111": 0.64, "sum over the atoms from the gas": -0.16}, "gap_eV": {"r²SCAN+rVV10": 4.03, "HSE06-D3(BJ)": 4.81}, "dipole_e_Å": -0.27}]}], "rates": {"about": "Rates are by transition-state theory, from each named method's energies on r²SCAN+rVV10's structures, with a value for each temperature. The spread is the range of the methods' logarithms. rev-vdW-DF2 and optB88-vdW are close kin, so their agreement shows little. Gases are ideal, with their translation, rigid rotation, symmetry number and spin. Calculated vibrations are r²SCAN+rVV10's harmonic ones, of the whole molecule and of the surface's light atoms that it engages. A small imaginary one counts as real, and any under 50 cm⁻¹ is raised to that. Estimated vibrations come from a rule of ours, which turns a gas's rigid motions into soft vibrations and is fitted to calculated ones, so their prefactors are only typical ones. On 919 calculated states, most of them outside that fit, it misses the free energy's thermal part by 12% on average (about 13-fold in a rate at 280 °C), and by far more with bulky ligands, so it's shifted to match a like calculated state where there is one. Every site is taken to cover 0.2 nm², to match the calculated one, to ignore its neighbours and to trap each molecule that strikes it while it's empty. Desorption follows from that by detailed balance. “At once” marks a constant over kT/h, about 10¹³ s⁻¹, where this theory fails and no spread is given. A reaction's rate is how fast an unreacted site is converted for good, if that were its only reaction. A product can fall back until its by-product leaves, or until a further step uses it up, which is assumed to take a second. Only the time that a site spends unreacted is counted, so a rate can exceed that step's. The rate includes the wait for a molecule, so it can't exceed the collisions, and methods that all reach that limit may still differ on the barrier. Tunnelling, other conformers and a weakly bound molecule's free gliding are left out, so the spread isn't the whole error. These are single steps on an ideal face, and not rates of growth.", "celsius": [150, 250, 350, 450], "gas_pressure_Pa": 10, "log10_collisions_with_a_site_per_second": [4.4, 4.3, 4.3, 4.2], "the_whole_molecule": {"vibrations": "calculated", "entropy_of_adsorption_J_per_mol_K_at_250_C_and_1_bar": -213, "desorption": {"log10_prefactor_per_second_at_250_C": 19.2, "arrhenius_activation_energy_eV_at_250_C": {"r²SCAN+rVV10": 1.36, "rev-vdW-DF2": 1.26, "optB88-vdW": 1.53, "HSE06-D3(BJ)": 1.44, "ωB97M-V": 1.32}, "log10_rate_constant_per_second": {"r²SCAN+rVV10": [3.1, 6.2, 8.2, 9.7], "rev-vdW-DF2": [4.2, 7.1, 9.0, 10.4], "optB88-vdW": [1.0, 4.5, 6.8, 8.5], "HSE06-D3(BJ)": [2.1, 5.4, 7.6, 9.2], "ωB97M-V": [3.5, 6.5, 8.5, 10.0], "spread": [3.2, 2.6, 2.2, 1.9]}}, "log10_share_of_sites_taken_if_it_did_not_react": {"r²SCAN+rVV10": [0.0, -1.8, -4.0, -5.5], "rev-vdW-DF2": [-0.2, -2.8, -4.8, -6.2], "optB88-vdW": [0.0, -0.4, -2.5, -4.3], "HSE06-D3(BJ)": [0.0, -1.1, -3.3, -4.9], "ωB97M-V": [0.0, -2.2, -4.2, -5.7], "spread": [0.2, 2.4, 2.3, 1.9]}}, "reactions": [{"equation": "OH* + PhCOOH → C₇H₅O₂* + H₂O", "vibrations": "calculated and estimated", "over_its_transition_state_from_the_bound_molecule": {"log10_prefactor_per_second_at_250_C": 14.5, "arrhenius_activation_energy_eV_at_250_C": {"r²SCAN+rVV10": 1.2, "rev-vdW-DF2": 1.2, "optB88-vdW": 1.26, "HSE06-D3(BJ)": 1.27, "ωB97M-V": 1.23}, "log10_rate_constant_per_second": {"r²SCAN+rVV10": [0.2, 2.9, 4.8, 6.2], "rev-vdW-DF2": [0.2, 2.9, 4.8, 6.2], "optB88-vdW": [-0.6, 2.3, 4.3, 5.7], "HSE06-D3(BJ)": [-0.6, 2.3, 4.2, 5.7], "ωB97M-V": [-0.1, 2.6, 4.5, 5.9], "spread": [0.8, 0.6, 0.6, 0.5]}}, "log10_reverse_rate_constant_per_second": {"r²SCAN+rVV10": [5.3, 6.7, 7.7, 8.4], "rev-vdW-DF2": [5.5, 6.8, 7.8, 8.5], "optB88-vdW": [4.8, 6.3, 7.3, 8.1], "HSE06-D3(BJ)": [4.8, 6.3, 7.3, 8.1], "ωB97M-V": [4.3, 5.9, 7.0, 7.8], "spread": [1.2, 0.9, 0.8, 0.7]}, "desorption_of_its_by_product": {"log10_prefactor_per_second_at_250_C": 15.4, "arrhenius_activation_energy_eV_at_250_C": {"r²SCAN+rVV10": 0.59, "rev-vdW-DF2": 0.54, "optB88-vdW": 0.58, "HSE06-D3(BJ)": 0.56, "ωB97M-V": 0.53}, "log10_rate_constant_per_second": {"r²SCAN+rVV10": [8.3, 9.7, 10.6, 11.2], "rev-vdW-DF2": [8.9, 10.1, 11.0, 11.5], "optB88-vdW": [8.4, 9.8, 10.6, 11.3], "HSE06-D3(BJ)": [8.7, 10.0, 10.8, 11.4], "ωB97M-V": [9.0, 10.2, 11.1, 11.6], "spread": [0.7, 0.5, 0.5, 0.4]}}, "log10_chance_that_a_colliding_molecule_reacts_before_it_leaves": {"r²SCAN+rVV10": [-2.8, -3.2, -3.5, -3.6], "rev-vdW-DF2": [-4.0, -4.2, -4.2, -4.2], "optB88-vdW": [-1.5, -2.2, -2.5, -2.8], "HSE06-D3(BJ)": [-2.7, -3.1, -3.3, -3.5], "ωB97M-V": [-3.6, -3.8, -4.0, -4.0], "spread": [2.5, 2.0, 1.7, 1.4]}, "log10_rate_per_site_per_second_if_it_were_the_only_reaction": {"r²SCAN+rVV10": [0.2, 1.1, 0.8, 0.7], "rev-vdW-DF2": [0.0, 0.2, 0.1, 0.0], "optB88-vdW": [-0.6, 1.9, 1.7, 1.5], "HSE06-D3(BJ)": [-0.6, 1.2, 1.0, 0.8], "ωB97M-V": [-0.2, 0.5, 0.3, 0.2], "spread": [0.8, 1.7, 1.6, 1.5]}}, {"equation": "PhCOOH → C₇H₅O₂* + H*, by O–H scission, opening one of the face's Si–O bonds", "note": "By r²SCAN+rVV10 at 150 °C its product mostly falls back, so its rate rests on the assumed further step, and would be higher if that is quicker.", "vibrations": "calculated and estimated", "over_its_transition_state_from_the_bound_molecule": {"log10_prefactor_per_second_at_250_C": 14.5, "log10_rate_constant_per_second": {"r²SCAN+rVV10": [-0.9, 2.0, 4.0, 5.5], "rev-vdW-DF2": [-0.6, 2.2, 4.2, 5.7], "optB88-vdW": [-1.3, 1.7, 3.7, 5.3], "HSE06-D3(BJ)": [-2.3, 0.9, 3.1, 4.7], "ωB97M-V": [-1.4, 1.6, 3.7, 5.2], "spread": [1.7, 1.3, 1.1, 1.0]}}, "log10_rate_per_site_per_second_if_it_were_the_only_reaction": {"r²SCAN+rVV10": [-9.1, -8.9, -9.6, -10.2], "rev-vdW-DF2": [-9.2, -9.8, -10.4, -10.8], "optB88-vdW": [-9.4, -7.7, -8.5, -9.2], "HSE06-D3(BJ)": [-9.7, -8.7, -9.4, -10.0], "ωB97M-V": [-9.3, -9.4, -10.0, -10.5], "spread": [0.6, 2.1, 1.9, 1.6]}}]}, "run_times": ["placing of the adsorbate's starts, by geometry alone: 4 s on 4 vCPUs (AMD EPYC).", "relaxations with a learned potential, and not DFT, 2 runs (116 atoms): 2 to 53 s each on one shared H100.", "anneals by molecular dynamics, and relaxations with a learned potential, and not DFT, 3 runs (113 to 116 atoms): 22 to 60 s each on one shared H100.", "search for poses with the learned potential PET-MAD-S 1.6.0 and D3 (116 atoms): 2,096 s on 16 vCPUs (AMD EPYC).", "r²SCAN+rVV10 relaxation, with the learned potential PET-MAD choosing the steps, 12 runs (101 to 116 atoms): 36 to 159 s each on 16 vCPUs (AMD EPYC, Intel Xeon).", "r²SCAN+rVV10 single point, with a search for lower electronic states, 17 runs (101 to 116 atoms): 47 to 294 s each on 16 vCPUs (AMD EPYC, Intel Xeon).", "r²SCAN+rVV10 relaxation of a molecule in the DFT code, with the learned potential PET-MAD choosing the steps, 2 runs (3 to 15 atoms): 18 to 28 s each on 8 vCPUs (AMD EPYC).", "r²SCAN+rVV10 single point of a molecule in the DFT code, with a search for lower electronic states, 2 runs (3 to 15 atoms): 13 to 114 s each on 8 vCPUs (AMD EPYC, Intel Xeon).", "search for the step's paths with the learned potential PET-MAD and D3(BJ), 2 runs (116 atoms): 5,099 to 5,853 s each on 16 vCPUs (AMD EPYC).", "first guesses at the step's saddles with the learned potential PET-MAD and D3(BJ), 2 runs (116 atoms): 408 to 576 s each on 16 vCPUs (AMD EPYC, Intel Xeon).", "searches for saddles and their ends with a learned potential, and not DFT, 6 runs (116 atoms): 45 to 374 s each on one shared H100.", "turning groups about their bonds, with no energies, 2 runs: 3 s each on 4 vCPUs (AMD EPYC, Intel Xeon).", "checks of the proposed structures with the learned potential PET-MAD and D3(BJ), 2 runs (116 atoms): 389 to 471 s each on 8 vCPUs (AMD EPYC).", "r²SCAN+rVV10 search for saddles and their ends in the DFT code, with the learned potential PET-MAD choosing the steps, 2 runs (116 atoms): 1,624 to 3,396 s each on 32 vCPUs (AMD EPYC, Intel Xeon).", "rev-vdW-DF2 single point of a molecule in the DFT code, with a search for lower electronic states, 2 runs (3 to 15 atoms): 48 to 95 s each on 8 vCPUs (Intel Xeon).", "optB88-vdW single point of a molecule in the DFT code, with a search for lower electronic states, 2 runs (3 to 15 atoms): 11 to 98 s each on 8 vCPUs (AMD EPYC, Intel Xeon).", "HSE06-D3(BJ) single point of a molecule in the DFT code, with a search for lower electronic states, 2 runs (3 to 15 atoms): 32 to 43 s each on 8 vCPUs (AMD EPYC, Intel Xeon).", "ωB97M-V single point of a molecule in the DFT code, with a search for lower electronic states, 2 runs (3 to 15 atoms): 37 to 119 s each on 8 vCPUs (AMD EPYC).", "rev-vdW-DF2 single point, with a search for lower electronic states, 3 runs (101 to 116 atoms): 30 to 73 s each on 16 vCPUs (AMD EPYC, Intel Xeon).", "optB88-vdW single point, with a search for lower electronic states, 3 runs (101 to 116 atoms): 29 to 58 s each on 16 vCPUs (AMD EPYC).", "HSE06-D3(BJ) single point, with a search for lower electronic states (101 atoms): 13 s on one H200.", "ωB97M-V single point, with a search for lower electronic states (101 atoms): 31 s on one H200.", "rev-vdW-DF2 single points on 3 structures in the DFT code, with a search for lower electronic states (116 atoms): 190 s on 16 vCPUs (AMD EPYC).", "optB88-vdW single points on 3 structures in the DFT code, with a search for lower electronic states (116 atoms): 332 s on 16 vCPUs (AMD EPYC).", "HSE06-D3(BJ) single points on 3 structures in the DFT code, with a search for lower electronic states (116 atoms): 1,635 s on 16 vCPUs (Intel Xeon).", "ωB97M-V single points on 3 structures in the DFT code, with a search for lower electronic states (116 atoms): 2,761 s on 16 vCPUs (Intel Xeon).", "rev-vdW-DF2 single points on 5 structures in the DFT code, with a search for lower electronic states (116 atoms): 501 s on 16 vCPUs (Intel Xeon).", "optB88-vdW single points on 5 structures in the DFT code, with a search for lower electronic states (116 atoms): 713 s on 16 vCPUs (Intel Xeon).", "HSE06-D3(BJ) single points on 5 structures in the DFT code, with a search for lower electronic states (116 atoms): 837 s on 16 vCPUs (AMD EPYC).", "ωB97M-V single points on 5 structures in the DFT code, with a search for lower electronic states (116 atoms): 5,927 s on 16 vCPUs (Intel Xeon).", "r²SCAN+rVV10 force constants by finite differences in the DFT code, 12 runs (101 to 116 atoms): 178 to 2,951 s each on 16 vCPUs (AMD EPYC, Intel Xeon).", "r²SCAN+rVV10 force constants by finite differences in the DFT code, 2 runs (3 to 15 atoms): 46 to 1,093 s each on 8 vCPUs (AMD EPYC, Intel Xeon).", "HSE06-D3(BJ) single point, with a search for lower electronic states, 2 runs (113 to 116 atoms): 197 to 270 s each on 16 vCPUs (AMD EPYC).", "ωB97M-V single point, with a search for lower electronic states, 2 runs (113 to 116 atoms): 628 to 1,214 s each on 16 vCPUs (AMD EPYC, Intel Xeon)."]}